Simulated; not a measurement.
{"formula": "InBi", "space_group": "P6_3mc", "property": "surface energy and work function", "of": {"face": "(1 0 -1 1)", "terminations": ["half a plane of In, with In at 0.60 Å and Bi at 1.36 Å beneath it as cut", "half a plane of In, with Bi at 1.67 Å beneath it as cut"]}, "method": {"name": "r²SCAN+rVV10 on a slab", "program": "dft", "known_error": "In our r²SCAN tests, work functions were 0.2 eV too low on average and up to 0.7 (37 faces of 16 crystals), and five elements' mean surface energies within 21% of measurement; compounds' are untested."}, "notes": ["The surface stress is rough: in our test on one face of a metal, it went from 0.8 to 1.9 N/m with the mesh and the thickness.", "The cut leaves half of one plane on each side, and a face that ends in a whole plane can have very different values.", "The cut breaks 7.2 In–Bi (2.90 to 2.92 Å) bonds per nm², for the two new faces together.", "The slab's two sides differ, so its energy and stress are their means, and any pair of numbers is in the order of the terminations.", "The slab is bare and stoichiometric. A learned potential (PET-OMat) chose its cut and starting positions, from which r²SCAN+rVV10 relaxed it, with its middle held. A reconstruction may have been missed, and no other thickness was tried.", "The values leave out spin–orbit coupling."], "caution": "Some of these results are doubtful; see the notes after them.", "values": {"mean_surface_energy_J_per_m2": 0.5, "work_function_eV": [4.44, 4.87], "mean_tensile_surface_stress_averaged_over_directions_N_per_m": 0.7, "outer_atoms_move_out_from_slab_middle_A": [{"In": -1.51}, {"In": -1.73}]}, "structure": {"cell": {"a": 4.734, "c": 7.799}, "sites": [["In", "2b", "1/3", "2/3", 0], ["Bi", "2b", "1/3", "2/3", 0.374]], "relaxed_in": "r²SCAN+rVV10", "starting_structure": "a calculated one from the Alexandria database", "slab": {"atoms": 32, "thickness_A": 14.5, "surface_cell": {"a": 9.12, "b": 9.47, "gamma": 105.0}}}, "ground_state": {"method": "r²SCAN+rVV10", "program": "dft", "energy_above_hull_meV_per_atom": 15, "magnetic_order": "none"}, "notes_on_the_results": {"notes": ["Relaxing forms new In–In bonds of 3.16 Å.", "It moves In atoms by up to 2.8 Å, so the values are of a face that has rearranged, and may no longer end as it was cut.", "Another cut of this face gives 0.48 J/m², as the mean of its two sides.", "The remaining notes are on the crystal's structure and ground state.", "The crystal lies 15 meV per atom above another structure of this formula, one from the Materials Project in space group F-43m.", "The ground state's bands, in r²SCAN+rVV10, touch or overlap only slightly, and that functional can close a real gap."]}, "run_times": {"this_property": ["The learned potential PET-OMat, first guess at the structure, which DFT may not use (4 atoms): 10 s on 4 vCPUs (AMD EPYC).", "The learned potential PET-OMat, screening and relaxations of candidate slabs, 3 runs (at most 112 atoms): from 35 s (1 face) to 2.8 min (12 faces) on 16 vCPUs, summing to 4.0 min.", "r²SCAN+rVV10 relaxation in a fixed cell, 4 runs (cell with vacuum): from 23 s (16 atoms, 40 k-points, 6 steps) to 6.1 min (32 atoms, 16 k-points, 17 steps) on 16 vCPUs, summing to 10 min.", "r²SCAN+rVV10 single point, 6 runs: from 13 s (8 atoms, 756 k-points) to 1.8 min (16 atoms, 72 k-points, cell with vacuum) on 16 vCPUs, summing to 6.3 min.", "r²SCAN+rVV10 single point, 2 runs (4 atoms): 75 s (1,344 k-points) and 2.2 min (1,296 k-points) on 4 vCPUs (Intel Xeon).", "Together these used 5.7 vCPU-hours.", "These runs were for 4 cuts of its faces together."]}}